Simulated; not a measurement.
{"formula": "ZrTeS", "space_group": "Pm", "property": "relaxed structure and formation energy", "method": {"name": "r²SCAN+rVV10", "program": "dft", "known_error": "On layered crystals in our tests, it missed measured formation enthalpies by 0.08 eV per atom and volumes by 1.9% on average. Its competing phases and elements may have used any of our builds. Put on one zero, their energies agreed within 0.13 meV per atom in nine of ten, but about one magnetic run in fifty ended in another state."}, "notes": ["The values with spin–orbit coupling rest on a further run, with no atom moved. All the others leave it out.", "The hull is built from a list of measured and predicted phases of these elements, in the same method. Most of those were relaxed by a learned potential and then loosely by DFT, which in a few left the potential's cell as it was.", "In our tests the cohesive energies of 22 transition metals missed by 0.4 eV per atom on average, and a compound carries its elements' errors in proportion.", "The states at the Fermi level are averaged over about 0.1 eV.", "A label such as Zr1 counts that element's sites, in the structure's order.", "The formation energy is relative to ω-Zr (lower in r²SCAN+rVV10 than its usual form), trigonal Te and orthorhombic S₈."], "structure": {"cell": {"a": 6.621, "b": 3.428, "c": 6.828, "beta": 103.5}, "sites": [["Zr", "1a", 0, 0, 0], ["Zr", "1a", 0.4769, 0, 0.9999], ["Te", "1a", 0.6532, 0, 0.6384], ["Te", "1b", 0.1673, 0.5, 0.7103], ["S", "1b", 0.2842, 0.5, 0.1926], ["S", "1b", 0.7717, 0.5, 0.1372]], "relaxed_in": "r²SCAN+rVV10", "before_relaxation": {"source": "a calculated one from the Alexandria database", "space_group": "P1", "cell": {"a": 3.42, "b": 6.615, "c": 7.59, "alpha": 77.96, "beta": 88.83, "gamma": 90}, "sites": [["Zr", "1a", 0, 0, 0], ["Zr", "1a", 0.0001, 0.48, 0.0001], ["Te", "1a", 0.4878, 0.1765, 0.2639], ["Te", "1a", 0.9851, 0.6618, 0.3273], ["S", "1a", 0.506, 0.7714, 0.869], ["S", "1a", 0.5079, 0.2817, 0.8254]]}}, "values": {"formation_energy_eV_per_atom": -1.292, "energy_above_hull_meV_per_atom": 134, "cohesive_energy_eV_per_atom": 5.15, "band_gap_eV": 0.0, "states_at_fermi_level_per_eV_per_atom": 0.5, "unenhanced_sommerfeld_coefficient_mJ_per_K2_per_mol_of_atoms": 1.18, "density_g_per_cm3": 5.53, "volume_Å3_per_atom": 25.11, "magnetic_order": "none", "formation_energy_with_spin_orbit_eV_per_atom": -1.291, "band_gap_with_spin_orbit_eV": 0.0, "states_at_fermi_level_with_spin_orbit_per_eV_per_atom": 0.51, "dimensions_of_bonding": 2, "is_polar": true, "nearest_neighbours_Å": {"Zr–S": 2.6, "Zr–Te": 2.95}, "neighbours": {"Zr1": "4 S (2 at 2.60 and 2 at 2.66 Å), 3 Te (1 at 2.95 and 2 at 3.02 Å) and 4 Zr (1 at 3.16, 2 at 3.43 and 1 at 3.46 Å)", "Zr2": "4 S (2 at 2.60 and 2 at 2.66 Å), 3 Te (1 at 2.97 and 2 at 3.03 Å) and 4 Zr (1 at 3.16, 2 at 3.43 and 1 at 3.46 Å)", "Te1": "2 Zr at 2.95 and 2.97 Å (72° apart) and 2 Te at 3.43 Å", "Te2": "4 Zr (2 at 3.02 and 2 at 3.03 Å) and 2 Te at 3.43 Å", "S1": "4 Zr at 2.66 Å", "S2": "4 Zr at 2.60 Å"}, "lowest_mixture_of_other_formulas": [{"formula": "ZrS2", "space_group": "P-3m1", "share_of_atoms": 0.5, "formation_energy_eV_per_atom": -1.796, "structure_is_from": "the Materials Project"}, {"formula": "ZrTe2", "space_group": "P-3m1", "share_of_atoms": 0.5, "formation_energy_eV_per_atom": -1.057, "structure_is_from": "the Materials Project"}], "energy_above_that_mixture_meV_per_atom": 134}, "notes_on_the_results": {"notes": ["DFT reaches this structure both by itself and after a learned potential has taken the relaxation's first steps. No distortion of lower symmetry was looked for, except any that an order of spins or orbitals brings, so the crystal may be unstable against one.", "The crystal's relaxation began in space group P1 with 6 atoms in the primitive cell, and ended within 0.03 Å of the higher symmetry of space group Pm.", "Through its 3 Te and 4 S, each Zr shares faces with 4 Zr, edges with 2 Zr, and corners with 2 Zr.", "The strongest bonds, judged by their lengths, form layers, and the shortest contact between those is Te–S at 3.79 Å.", "Another structure of this formula, one built by analogy with a form of TiTeS, in space group P3m1, lies 127 meV per atom below the crystal. That structure has a formation energy of −1.419 eV per atom and 26.9 Å³ per atom, and is listed with 3 atoms in its primitive cell. On its own mesh of k-points, that structure's gap is zero in r²SCAN+rVV10.", "No lower state came from starting with parallel or opposed spins. The relaxation ended with a net 0.10 μB in its cell of 6 atoms, which counts as only a trace, so the final run had no spin."]}, "run_times": {"relaxation_and_ground_state": ["The learned potential PET-MAD, first guess at the structure, which DFT may not use (6 atoms): 15 s on 4 vCPUs (Intel Xeon).", "r²SCAN+rVV10 single point, 10 runs (6 atoms): from 12 s (240 k-points, light settings) to 34 s (60 k-points, spin-polarised) on 4 vCPUs (Intel Xeon), summing to 3.4 min.", "r²SCAN+rVV10 single point, 4 runs (12 atoms, spin-polarised, light settings): from 6 s (105 k-points) to 13 s (120 k-points) on 16 vCPUs, summing to 38 s.", "r²SCAN+rVV10 relaxation, 5 runs (6 atoms): from 9 s (84 k-points, 6 steps) to 65 s (270 k-points, spin-polarised, 8 steps) on 16 vCPUs (Intel Xeon), summing to 2.5 min.", "r²SCAN+rVV10 single point with band energies (6 atoms, 294 k-points, bands at 420 k-points): 17 s on 16 vCPUs (Intel Xeon).", "r²SCAN+rVV10 single point with density of states (6 atoms, 150 k-points, 1,200-point k-mesh for the density of states): 10 s on 16 vCPUs (Intel Xeon).", "r²SCAN+rVV10+SOC single point with density of states (6 atoms, 150 k-points, 1,200-point k-mesh for the density of states): 50 s on 16 vCPUs (Intel Xeon).", "Together these used 86 vCPU-minutes."]}}